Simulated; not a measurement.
{"formula": "BaLaCoTaO6", "space_group": "Cm", "property": "band gap and magnetic moments under pressure", "method": {"name": "r²SCAN+U (U = 2.3 eV on Co), from cells of slightly less and more volume with the shape and atoms relaxed, at 0 K", "program": "dft", "known_error": "In our tests of r²SCAN on nine mostly stiff crystals without moments, the gap's dE/d ln V was on average 1.0 eV from the measured one and its dE/dP 7 meV per GPa, though a soft crystal's error per GPa can be many times that, and those tests say nothing of a magnet's slopes."}, "notes": ["The slopes leave out spin–orbit coupling, which can change them.", "The remaining notes are on the crystal's structure and ground state.", "In our tests on oxides, the gap in r²SCAN with a U missed measured ones by 0.5 eV on average, and was about as often too wide as too narrow.", "r²SCAN+U can choose the wrong magnetic order, or give one to a crystal that really has none."], "caution": "Some of these results are doubtful; see the notes after them.", "values": {"gap_slope_with_pressure_meV_per_GPa": -17.7, "gap_slope_with_log_volume_eV": 2.67, "least_direct_gap_slope_with_log_volume_eV": 2.27, "log_moment_slope_with_log_volume": 0.0, "hydrostatic_bulk_modulus_GPa": 151}, "structure": {"cell": {"a": 9.898, "b": 5.73, "c": 5.745, "beta": 125.54}, "sites": [["Ba", "2a", 0, 0, 0], ["La", "2a", 0.497, 0, 0.513], ["Co", "2a", 0.7491, 0, 0.2506], ["Ta", "2a", 0.2483, 0, 0.7487], ["O", "2a", 0.0082, 0, 0.4622], ["O", "2a", 0.4906, 0, 0.083], ["O", "4b", 0.214, 0.2571, 0.9405], ["O", "4b", 0.2894, 0.2292, 0.5338]], "relaxed_in": "r²SCAN+U (U = 2.3 eV on Co)", "starting_structure": "a calculated one from the Alexandria database"}, "ground_state": {"method": "r²SCAN+U", "program": "dft", "energy_above_hull_meV_per_atom": 30, "band_gap_eV": 3.08, "band_gap_with_spin_orbit_eV": 3.07, "magnetic_order": "antiferromagnetic"}, "notes_on_the_results": {"notes": ["With 2% less and more volume (steps of 0.02 in ln V), and the shape and atoms relaxed, in the same magnetic order, the pressure changes by +3.17 and −2.87 GPa, which is a bulk modulus of 151 GPa. Each 1% of volume changes a by 0.32%, b by 0.36% and c by 0.26%, and the angles too.", "The r²SCAN+U gap changes by −56 meV when squeezed and by +50 meV when stretched, so dE/d ln V is 2.67 eV and dE/dP is −17.7 meV per GPa.", "The least direct gap changes by −48 meV when squeezed and by +43 meV when stretched, so its dE/d ln V is 2.27 eV and its dE/dP is −15.1 meV per GPa.", "The integral of the spin density's size, which is 0.30 μB per atom, changes by 0.00% when squeezed and by 0.00% when stretched, so d ln m/d ln V is 0.00.", "Its elastic constants didn't settle whether the structure is mechanically stable, and these results are for it with its symmetry kept."]}, "run_times": {"this_property": ["r²SCAN+U relaxation in a fixed cell, 7 runs (20 atoms, 192 k-points, spin-polarised): from 93 s (3 steps) to 3.8 min (5 steps) on 16 vCPUs (Intel Xeon), summing to 20 min.", "r²SCAN+U single point with band energies, 3 runs (20 atoms, 192 k-points, spin-polarised): from 69 s (bands at 41 k-points) to 2.2 min (bands at 59 k-points) on 16 vCPUs (Intel Xeon), summing to 4.9 min.", "Together these used 6.7 vCPU-hours."]}}